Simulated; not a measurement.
{"title": "SnH₂* → SnH* + H*, bridging the two atoms of one dimer (Ge and Ge) on Si(001)-2×1, with its top layer of Ge", "sort": "decomposition of an adsorbed fragment", "process": "epitaxy on Si from the vapour, or its doping, pretreatment or contamination", "equation": "SnH₂* → SnH* + H*", "surface": "Si(001)-2×1, with its top layer of Ge: rows of dimers, eight to a cell. It is clean but for the reacting site. The site is the two atoms of one dimer (Ge and Ge), which the group bridges. In the equation, * marks a group on the surface.", "series": [{"series": "decomposition of an adsorbed fragment, as the reaction changes (crystal: Si; face: (001)-2×1; cover of the other sites: none; top layers: with its top layer of Ge; bridging the two atoms of one dimer (Ge and Ge))", "what_changes": "the reaction", "here": "SnH₂* → SnH* + H*"}, {"series": "decomposition of an adsorbed fragment, as the top layers change (reaction: SnH₂* → SnH* + H*; crystal: Si; face: (001)-2×1; cover of the other sites: none; site: the two atoms of one dimer, bridged)", "what_changes": "the top layers", "here": "with its top layer of Ge, bridging the two atoms of one dimer (Ge and Ge)"}, {"series": "decomposition of an adsorbed fragment, as the site changes (reaction: SnH₂* → SnH* + H*; crystal: Si; face: (001)-2×1; cover of the other sites: none; top layers: with its top layer of Ge)", "what_changes": "the site", "here": "bridging the two atoms of one dimer (Ge and Ge)"}], "method": {"slab": "The slab has 7 atomic layers, and was built at the bulk's r²SCAN+rVV10 lattice constants. Its lowest two layers are held, as is the underside's ending of H. The top's reconstruction and cover were chosen, and weren't tested against others. For this record DFT relaxed all but the 64 held atoms of the slab's 147 (SnGe₁₆Si₉₆H₃₄), in a periodic cell of 15.37 by 15.37 Å at 90° (2.36 nm²) that is 25 Å high. Any DFT that went into making the slab beforehand, as for its lattice constants, was done in our DFT code, another plane-wave PAW code.", "dft": "Plane-wave PAW DFT in VASP 6.6.1, with a cutoff of 500 eV, the single k-point (0.25, 0.25), Gaussian smearing of 0.02 eV and a dipole correction. The PAW datasets are VASP's Ge_d, H_GW, Si and Sn_d, whose projectors are applied in real space on slabs. Structures were converged on r²SCAN+rVV10's own forces, to 0.03 eV/Å unless a doubt says otherwise, by our optimiser, in which a learned potential only chooses the next point. Each energy is then a single point from a fresh start, with its total moment held at a whole number. Where a closed shell on a slab had orbitals that polarise easily, or a narrow gap, a start with opposed moments was tried too, and a triplet if that won, if the gap was narrow or, in r²SCAN+rVV10, if one atom had filled and empty levels close together. A molecule with a small gap was tried at other total moments. Other methods began from r²SCAN+rVV10's moments, and on a slab kept an open shell's total. The lowest state is given, and that search can miss a lower one. The values in HSE06-D3(BJ), rev-vdW-DF2 and RPBE are such single points on r²SCAN+rVV10's structures, and not those methods' own minima or saddles. RPBE has no dispersion term, so can put a state that dispersion binds, as it does a large adsorbed molecule, far too high. Short launches in RPBE start each run, seed its spins, and print the charges of r²SCAN+rVV10's orbitals, which they then hold still. Their energies and forces, of which VASP can warn, aren't used.", "search": "Paths were searched with the potential PET-MAD (PET-MAD-S 1.6, learned from r²SCAN without spin), with D3(BJ) added. From 4 choices of reacting atoms it relaxed 98 poses with the bonds half made, tried to climb from 4 of them to saddles, and drove the bonds from 10 other starts, and found 14 paths, repeats included. 2 of the lowest paths were then tried in DFT. The record gives one that runs downhill from the gas if there is one, and otherwise the lowest, preferring those without side reactions. Each saddle has a negative curvature in DFT, and was followed down on both sides. A lower path, or another reaction altogether, may exist.", "zero_point_terms": "They are harmonic, from the vibrations of 9 atoms at and around the reacting bonds, with all the others held. Each is for r²SCAN+rVV10's own states, and needn't suit a method whose value is between others. DFT's are from central differences of 0.03 Å, which soften the turning of an X–H, so that a free H₂'s or HF's reads up to about 200i cm⁻¹. "}, "known_errors": ["This sort of step missed our check against measurements. Against a barrier that we estimated from the measured lifetime of SiH₃ on Si(001) and an assumed prefactor, with zero-point terms added and the lowest of our mechanisms, r²SCAN+rVV10 was 0.34 eV too low (36% of its size). On the same structures the error was 0.34 eV (37%) in HSE06-D3(BJ), 0.53 eV (56%) in rev-vdW-DF2, 0.40 eV (43%) in RPBE. These checks, and any counts of repeated searches, are from calculations in our DFT code, another code. On our DFT code's structures for 81 cases, VASP's barriers and energies differed from that code's by a mean 0.016 eV in r²SCAN+rVV10 (1.4% of their mean size), by 0.009 eV or less in HSE06-D3(BJ) and RPBE (under 1%), and by 0.031 eV in rev-vdW-DF2 (3%). In the 38 quickest of 64 cases that were repeated whole, r²SCAN+rVV10's values differed by a median 0.013 eV (1%). But three of those searches ended with another path or site, and had values up to fourfold, or 1.5 eV, apart.", "In 94 random steps of this kind, a second search with two to four times the tries found a path more than 0.1 eV lower, or one with no barrier, in 6, where barriers averaged 1.0 eV. Six slower ones hadn't ended, and neither search can find a mechanism that wasn't among its routes.", "In our DFT code, a finer k-mesh moved barriers and reaction energies by under 0.01 eV on average (under 1%), and by 0.17 eV at most.", "Energies are electronic ones, extrapolated to no smearing, with no zero-point, thermal or entropy terms and no spin–orbit coupling. They hold for this slab and coverage, and the slab's size wasn't varied for this case."], "reacting_bonds": {"site_and_mechanism": "the group's H moves to a surface Ge atom that is two bonds from its site", "bonds_to_form": ["H147–Ge7"], "bonds_to_break": ["Sn145–H147"]}, "outcome": "One saddle was found on the path.", "values": [{"quantity": "barrier", "definition": "The energy of the saddle less that of the surface before the step.", "eV": {"r²SCAN+rVV10": 0.5, "HSE06-D3(BJ)": 0.58, "rev-vdW-DF2": 0.38, "RPBE": 0.46}, "agreement": "The slab's 3 methods with dispersion span 0.20 eV, or 40% of r²SCAN+rVV10's value.", "zero_point_term_to_add_eV": {"r²SCAN+rVV10": -0.06}}, {"quantity": "reverse barrier", "definition": "The energy of the saddle less that of the path's end.", "eV": {"r²SCAN+rVV10": 0.99, "HSE06-D3(BJ)": 1.04, "rev-vdW-DF2": 0.95, "RPBE": 0.91}, "agreement": "The slab's 3 methods with dispersion span 0.09 eV, or 9% of r²SCAN+rVV10's value.", "zero_point_term_to_add_eV": {"r²SCAN+rVV10": -0.07}}, {"quantity": "reaction energy", "definition": "The energy of the path's end less that of the surface before the step. It's negative where the step releases energy. The product is the minimum in which this path ends, and may not be the lowest.", "eV": {"r²SCAN+rVV10": -0.49, "HSE06-D3(BJ)": -0.46, "rev-vdW-DF2": -0.57, "RPBE": -0.45}, "agreement": "The slab's 3 methods with dispersion agree on the sign, and span 0.11 eV, or 22% of r²SCAN+rVV10's value. RPBE, without dispersion, has the same sign as r²SCAN+rVV10.", "zero_point_term_to_add_eV": {"r²SCAN+rVV10": 0.01}}], "rate_constants": {"about": "log₁₀ of rates in s⁻¹ over one saddle at one site, by harmonic transition-state theory. Each takes its method's energies, and r²SCAN+rVV10's quantum vibrations of the atoms that the zero-point terms cover, with those under 50 cm⁻¹ raised to that. The spread is that of the methods with dispersion. It isn't the whole error, since tunnelling, other paths, anharmonic motion and the other atoms' entropy are left out. None is given where a barrier is too low for the theory, or from a molecule that the method binds by under 3kT. They haven't been checked against measurements, and aren't rates of growth or etching.", "tables": [{"of": "From the surface before the step over the saddle.", "rates": [{"celsius": 400, "log10_per_second": {"r²SCAN+rVV10": 9.1, "HSE06-D3(BJ)": 8.4, "rev-vdW-DF2": 10.0, "RPBE": 9.3}, "spread_in_decades": 1.6}, {"celsius": 600, "log10_per_second": {"r²SCAN+rVV10": 9.8, "HSE06-D3(BJ)": 9.4, "rev-vdW-DF2": 10.5, "RPBE": 10.1}, "spread_in_decades": 1.1}, {"celsius": 800, "log10_per_second": {"r²SCAN+rVV10": 10.3, "HSE06-D3(BJ)": 10.0, "rev-vdW-DF2": 10.9, "RPBE": 10.5}, "spread_in_decades": 0.9}, {"celsius": 1000, "log10_per_second": {"r²SCAN+rVV10": 10.7, "HSE06-D3(BJ)": 10.4, "rev-vdW-DF2": 11.2, "RPBE": 10.8}, "spread_in_decades": 0.8}]}, {"of": "Backwards from the path's end over the saddle.", "rates": [{"celsius": 400, "log10_per_second": {"r²SCAN+rVV10": 5.8, "HSE06-D3(BJ)": 5.5, "rev-vdW-DF2": 6.2, "RPBE": 6.4}, "spread_in_decades": 0.7}, {"celsius": 600, "log10_per_second": {"r²SCAN+rVV10": 7.4, "HSE06-D3(BJ)": 7.2, "rev-vdW-DF2": 7.7, "RPBE": 7.9}, "spread_in_decades": 0.5}, {"celsius": 800, "log10_per_second": {"r²SCAN+rVV10": 8.5, "HSE06-D3(BJ)": 8.2, "rev-vdW-DF2": 8.7, "RPBE": 8.9}, "spread_in_decades": 0.5}, {"celsius": 1000, "log10_per_second": {"r²SCAN+rVV10": 9.2, "HSE06-D3(BJ)": 9.0, "rev-vdW-DF2": 9.4, "RPBE": 9.5}, "spread_in_decades": 0.4}]}]}, "notes": ["A separate search over sites and conformers found no product of this equation alone that lies more than 0.05 eV below this path's.", "HSE06-D3(BJ)'s exact exchange is on VASP's coarser grid (PRECFOCK = Fast). "], "states": {"about": "All of these are r²SCAN+rVV10's, unless a key names another method. An atom's number is its place in the cell, and a bonded neighbour is any atom within about 1.3 times the sum of the covalent radii, which at a saddle can be a mere contact. Energies count from the surface before the step, with any arriving gas far away. An imaginary wavenumber is from DFT's curvature along a direction that the optimiser's model gave, so its size is roughly a lower limit. Stiff vibrations are the harmonic ones above 1300 cm⁻¹, of the atoms around the reacting bonds alone. A slab's gap and edges are those of the whole thin slab at its k-points, surface states and underside included, so they aren't the material's own. Those points omit Γ, so they can overstate even the slab's gap, and serve only to compare states. The dipole is the whole cell's, and is positive where its positive end is on top. Bader's charges are left out where their basins were doubtful, and on a slab with covalent bonds between like atoms, where their signs can mislead. Hirshfeld's are on another scale, and are usually several times smaller. ", "in_order": [{"state": "the surface before the step", "is": "a minimum", "energy_eV": 0.0, "lengths_Å": {"H147–Ge7": 4.4, "Sn145–H147": 1.71}, "stiff_vibrations_per_cm": [1874, 1902], "bonded_neighbours_Å": {"Ge7": "Si19 2.37, Si23 2.37, Ge8 2.51", "Sn145": "H146 1.71, H147 1.71, Ge12 2.60, Ge11 2.64", "H147": "Sn145 1.71"}, "hirshfeld_charges_e": {"Ge7": 0.11, "Sn145": 0.27, "H147": -0.07}, "gap_eV": {"r²SCAN+rVV10": 0.82, "HSE06-D3(BJ)": 1.17}, "band_edges_from_the_vacuum_eV": {"r²SCAN+rVV10": {"highest_filled": -5.15, "lowest_empty": -4.33}, "HSE06-D3(BJ)": {"highest_filled": -5.26, "lowest_empty": -4.08}}, "dipole_e_Å": 0.11}, {"state": "the path's start", "is": "a minimum", "energy_eV": 0.0, "lengths_Å": {"H147–Ge7": 4.4, "Sn145–H147": 1.71}}, {"state": "the saddle", "is": "a saddle", "energy_eV": 0.5, "lengths_Å": {"H147–Ge7": 2.03, "Sn145–H147": 1.88}, "angles_deg": {"Sn145–H147–Ge7": 131}, "stiff_vibrations_per_cm": [1744], "bonded_neighbours_Å": {"Ge7": "Si23 2.39, Si19 2.42, Ge8 2.55", "Sn145": "H146 1.75, H147 1.88, Ge11 2.69, Ge12 2.79", "H147": "Sn145 1.88"}, "hirshfeld_charges_e": {"Ge7": 0.1, "Sn145": 0.27, "H147": -0.09}, "gap_eV": {"r²SCAN+rVV10": 0.89, "HSE06-D3(BJ)": 1.24}, "dipole_e_Å": 0.07}, {"state": "the path's end", "is": "a minimum", "energy_eV": -0.49, "lengths_Å": {"H147–Ge7": 1.54, "Sn145–H147": 4.01}, "stiff_vibrations_per_cm": [1699, 2063], "bonded_neighbours_Å": {"Ge7": "H147 1.54, Si19 2.38, Si23 2.39, Ge8 2.52", "Sn145": "H146 1.77, Ge8 2.70, Ge12 2.76, Si24 3.12", "H147": "Ge7 1.54"}, "hirshfeld_charges_e": {"Ge7": 0.05, "Sn145": 0.2, "H147": -0.06}, "gap_eV": {"r²SCAN+rVV10": 0.79, "HSE06-D3(BJ)": 1.12}, "dipole_e_Å": 0.02, "other_bonds_since_the_reactants": "Ge8–Sn145 and Si24–Sn145 formed, and Ge11–Sn145 parted"}]}, "structures": {"about": "Positions in Å of the reacting groups and the atoms that hold them, with the vacuum along +z. The slab is periodic in its plane, so two bonded atoms may be printed a cell apart. The minima and saddles are r²SCAN+rVV10's.", "the path's start": "Ge7 8.69 3.79 14.65; Ge8 11.08 3.84 15.43; Ge11 8.32 7.69 15.04; Ge12 10.93 7.69 14.86; Si19 7.77 1.79 13.79; Si23 7.77 5.78 13.75; Si24 11.44 5.63 13.79; Sn145 9.83 7.69 17.21; H146 9.64 9.10 18.15; H147 9.64 6.27 18.16", "the saddle": "Ge7 8.61 3.94 14.84; Ge8 11.11 3.88 15.36; Ge11 8.19 7.68 15.02; Ge12 10.74 7.60 14.77; Si19 7.77 1.89 13.88; Si23 7.76 5.81 13.64; Si24 11.47 5.60 13.70; Sn145 9.55 6.55 17.06; H146 9.01 7.05 18.65; H147 8.58 5.03 16.55", "the path's end": "Ge7 8.24 3.84 14.96; Ge8 10.76 3.84 14.95; Ge11 8.16 7.69 15.44; Ge12 10.66 7.69 14.81; Si19 7.78 1.82 13.77; Si23 7.74 5.88 13.83; Si24 11.40 5.73 13.61; Sn145 11.28 5.80 16.73; H146 9.62 5.73 17.34; H147 7.82 3.80 16.43"}, "run_times": ["relaxations with the learned potential PET-MAD and D3(BJ) (147 atoms): 42 s on 8 vCPUs (AMD EPYC).", "r²SCAN+rVV10 relaxation in VASP, with the learned potential PET-MAD choosing the steps, 13 runs (147 to 149 atoms): 1,107 to 10,102 s each on 32 vCPUs (AMD EPYC, Intel Xeon).", "r²SCAN+rVV10 single point in VASP, after a rough start in RPBE, 13 runs (147 atoms): 1,447 to 7,799 s each on 32 vCPUs (AMD EPYC, Intel Xeon).", "search for the step's paths with the learned potential PET-MAD and D3(BJ) (147 atoms): 619 s on 16 vCPUs (AMD EPYC).", "r²SCAN+rVV10 search for saddles and their ends in VASP, with the learned potential PET-MAD choosing the steps (147 atoms): 15,588 s on 32 vCPUs (AMD EPYC).", "rev-vdW-DF2 single point in VASP, after a rough start in RPBE, 3 runs (147 atoms): 472 to 1,811 s each on 16 vCPUs (AMD EPYC).", "RPBE single point in VASP, after a rough start in RPBE, 3 runs (147 atoms): 289 to 1,287 s each on 16 vCPUs (AMD EPYC).", "HSE06-D3(BJ) single point in VASP, after a rough start in RPBE, 3 runs (147 atoms): 2,071 to 11,088 s each on 32 vCPUs (AMD EPYC).", "r²SCAN+rVV10 force constants by finite differences in VASP, 3 runs (147 atoms): 6,165 to 12,852 s each on 32 vCPUs (AMD EPYC, Intel Xeon).", "search for the lowest product with the learned potential PET-MAD and D3(BJ) (147 atoms): 444 s on 16 vCPUs (AMD EPYC)."]}